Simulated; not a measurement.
{"formula": "KRuRhAs2", "space_group": "I-4m2", "property": "plasma frequency and Fermi velocity", "method": {"name": "r²SCAN", "program": "The DFT code and BoltzTraP2 26.3.1", "known_error": "In our tests on 28 metals, its plasma frequencies missed the measured ones by 13% in the median and were mostly too high, most of all in the magnets Fe and FeSn, at 1.7 and 2.6 times the measured."}, "notes": ["BoltzTraP2 interpolated the bands from 180 irreducible k-points. The sums over the Fermi surface are at 300 K, without spin–orbit coupling. The plasma frequency is Drude's, unscreened. All electrons are taken to have one mean free path λ, which isn't calculated. Correlations that make electrons heavier are left out."], "structure": {"cell": {"a": 4.037, "c": 13.329}, "sites": [["K", "2a", 0, 0, 0], ["Ru", "2c", 0, 0.5, 0.25], ["Rh", "2d", 0, 0.5, 0.75], ["As", "4e", 0, 0, 0.3495]], "relaxed_in": "r²SCAN", "starting_structure": "a calculated one from the Open Quantum Materials Database"}, "values": {"plasma_frequency_eV": 2.86, "rms_fermi_velocity_1e5_m_per_s": 5.03, "resistivity_times_mean_free_path_1e-16_ohm_m2": 31.3, "lowest_plasma_frequency_eV": 1.23, "highest_plasma_frequency_eV": 3.39, "resistivity_times_mean_free_path_along_best_axis_1e-16_ohm_m2": 22.8, "resistivity_times_mean_free_path_along_worst_axis_1e-16_ohm_m2": 120}, "ground_state": {"method": "r²SCAN", "program": "dft", "energy_above_hull_meV_per_atom": 0, "magnetic_order": "none"}, "notes_on_the_results": {"notes": ["The plasma frequency is 3.39 eV in the ab plane and 1.23 along c, with a root mean square of 2.86. On their own k-mesh, these sums have 0.27 states per eV and atom at the Fermi level.", "The resistivity times λ is 22.8 × 10⁻¹⁶ Ω m² in the ab plane and 120 along c, with a harmonic mean of 31.3."]}, "run_times": {"this_property": ["r²SCAN single point with band energies, 3 runs (5 atoms, 400 k-points): from 27 s (bands at 87 k-points) to 41 s (bands at 320 k-points) on 4 vCPUs (Intel Xeon), summing to 95 s.", "BoltzTraP2, band interpolation and Boltzmann transport, 2 runs (5 atoms, 6 bands): 3 s (87 irreducible k-points) and 4 s (180 irreducible k-points) on 4 vCPUs (Intel Xeon).", "Together these used 6.8 vCPU-minutes."]}}